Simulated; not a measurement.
{"formula": "Bi3ScO6", "space_group": "P2_1/c", "property": "electric field gradients and quadrupole couplings", "method": {"name": "r²SCAN", "program": "dft", "known_error": "In our tests on 74 crystals, 83 quadrupole couplings of various elements lay typically 10% from the measured ones, and within 25% four times in five, though small ones can be far off."}, "notes": ["The gradients are for atoms at rest. Vzz is the tensor's principal value of largest size. A coupling is the size of eQVzz/h, for the isotope's tabulated quadrupole moment Q (Stone, IAEA, INDC(NDS)-0833, 2021, and for Bi arXiv:2503.19488). A site's number counts its element's sites in the structure's order. The gradients are calculated with harder PAW data than usual, which can change the gradients at elements other than Bi by about a tenth.", "Spin–orbit coupling is left out, which can move the gradients at and beside Bi. In our tests it moved some heavy elements' by next to nothing, and Bi's in Bi₂Se₃ by over half.", "The remaining notes are on the crystal's structure and ground state.", "With spin–orbit coupling a gap in r²SCAN is usually too narrow, so it needn't be nearer the real one than the gap without."], "caution": "Some of these results are doubtful; see the notes after them.", "structure": {"cell": {"a": 5.677, "b": 6.205, "c": 10, "beta": 123.83}, "sites": [["Bi", "2a", 0, 0, 0], ["Bi", "4e", 0.2321, 0.0329, 0.7446], ["Sc", "2d", 0.5, 0, 0.5], ["O", "4e", 0.1209, 0.1641, 0.4425], ["O", "4e", 0.2793, 0.6994, 0.4275], ["O", "4e", 0.4105, 0.0567, 0.2653]], "relaxed_in": "r²SCAN", "starting_structure": "a calculated one from the Alexandria database"}, "values": {"sites": {"Bi1": {"Vzz_1e21_V_per_m2": 4.78, "asymmetry": 0.82, "Vzz_axis": "at 67° to its shortest bond (to O)", "isotope": "209Bi", "quadrupole_coupling_size_MHz": 48.8, "highest_NQR_line_MHz": 7.67}, "Bi2": {"Vzz_1e21_V_per_m2": 20.0, "asymmetry": 0.51, "Vzz_axis": "at 85° to its shortest bond (to O)", "isotope": "209Bi", "quadrupole_coupling_size_MHz": 204, "highest_NQR_line_MHz": 33.3}, "Sc": {"Vzz_1e21_V_per_m2": 1.08, "asymmetry": 0.35, "isotope": "45Sc", "quadrupole_coupling_size_MHz": 5.73, "highest_NQR_line_MHz": 1.21}, "O1": {"Vzz_1e21_V_per_m2": 3.62, "asymmetry": 0.81, "isotope": "17O", "quadrupole_coupling_size_MHz": 2.24, "highest_NQR_line_MHz": 0.611}, "O2": {"Vzz_1e21_V_per_m2": -3.32, "asymmetry": 0.77, "isotope": "17O", "quadrupole_coupling_size_MHz": 2.05, "highest_NQR_line_MHz": 0.564}, "O3": {"Vzz_1e21_V_per_m2": 5.4, "asymmetry": 0.74, "isotope": "17O", "quadrupole_coupling_size_MHz": 3.35, "highest_NQR_line_MHz": 0.923}}}, "ground_state": {"method": "r²SCAN", "program": "dft", "energy_above_hull_meV_per_atom": 72, "magnetic_order": "none"}, "notes_on_the_results": {"notes": ["By Löwdin's projections, Bi1's p orbital along the axis of Vzz holds 0.54 electrons, and the two across it 0.55 each on average; Bi2's p orbital along the axis of Vzz holds 0.53 electrons, and the two across it 0.58 each on average. These counts move charge from anions to cations, so they compare only between sites with like neighbours, and to about 0.03 electron. In our tests an imbalance of under 0.2 electron followed the gradient poorly.", "Where the asymmetry is near 1, Vzz's sign and axis say little.", "The remaining notes are on the crystal's structure and ground state.", "Another structure of this formula, one from Alexandria in space group R-3, lies 13 meV per atom below the crystal.", "Without spin–orbit coupling, a wide gap in r²SCAN of an oxide of Bi is typically within about 10% of the measured edge of absorption."]}, "run_times": {"this_property": ["r²SCAN single point with electric field gradients (20 atoms, 140 k-points, 800 eV cutoff): 21 s on 16 vCPUs (AMD EPYC).", "r²SCAN single point (20 atoms, 140 k-points): 14 s on 16 vCPUs (AMD EPYC).", "Together these used 9.3 vCPU-minutes."]}}